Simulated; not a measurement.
{"formula": "Li3AlMo2O6(AsO4)2", "space_group": "P-1", "property": "large polarons", "method": {"name": "r²SCAN, by Fröhlich's model and Feynman's solution of it, from the band masses, the Born charges and the vibrations at Γ", "program": "dft", "known_error": "In our tests on six simple semiconductors and halides, the electrons' coupling lay within 20% of the value that follows from measurements in five (listed by Devreese, arXiv:cond-mat/0004497) and was half of it in CuCl (whose measured phonon we took from memory), and holes, edges of d or f bands and compounds of Pb, Bi or Po weren't tested."}, "notes": ["Spin–orbit coupling is left out. Where an edge is made of the levels of As, other than s levels, it can change that carrier's mass severalfold, and the other values change with the mass.", "Masses are in electron masses, at the polar phonons' energy from each band edge, and α is the Fröhlich coupling. The model leaves out short-range forces, which can trap a carrier whatever its α.", "Here k is in the reciprocal vectors of the cell that is given.", "The remaining notes are on the crystal's structure and ground state.", "In a wide-gap oxide of Ti, V, Nb, Ta, Mo or W, the gap in r²SCAN is typically 0 to 15% below the measured edge of absorption, by our tests."], "structure": {"cell": {"a": 5.182, "b": 5.42, "c": 9.443, "alpha": 96.63, "beta": 101.77, "gamma": 106.2}, "sites": [["Li", "1a", 0, 0, 0], ["Li", "2i", 0.1856, 0.8851, 0.319], ["Al", "1h", 0.5, 0.5, 0.5], ["Mo", "2i", 0.4973, 0.3372, 0.8536], ["As", "2i", 0.1531, 0.7269, 0.677], ["O", "2i", 0.128, 0.3043, 0.4579], ["O", "2i", 0.133, 0.4779, 0.7684], ["O", "2i", 0.1596, 0.0033, 0.7911], ["O", "2i", 0.2788, 0.8337, 0.0927], ["O", "2i", 0.3241, 0.337, 0.038], ["O", "2i", 0.4349, 0.7922, 0.6068], ["O", "2i", 0.4449, 0.638, 0.3245]], "relaxed_in": "r²SCAN", "starting_structure": "a measured one from the Crystallography Open Database"}, "values": {"electron_frohlich_coupling": 6.42, "electron_polaron_binding_meV": null, "electron_polaron_mass_m_e": null, "hole_frohlich_coupling": 7.51, "hole_polaron_binding_meV": null, "hole_polaron_mass_m_e": null, "mean_longitudinal_polar_phonon_meV": 67}, "ground_state": {"method": "r²SCAN", "program": "dft", "energy_above_hull_meV_per_atom": 2, "magnetic_order": "none"}, "notes_on_the_results": {"notes": ["ε∞ is 3.62 and ε₀ is 15.1, and 1/ε∞ − 1/ε₀, as a mean over directions, is 0.204. The longitudinal polar modes that screen most lie between 31 and 120 meV. One mean stands for them only roughly.", "Electrons, at the zone-boundary point k = (0.5, 0, 0): the conductivity mass is 5.1, and α uses ⟨√m⟩² = 4.4. Summed over the polar modes, α is 6.42, and with a mean phonon of 67 meV the length √(ħ/2mω) is 3.6 Å. The polaron is bound by 486 meV, and its mass is 60. With the band's anisotropy, the coupling adds to the polaron's mass, to first order, as α = 7.42 would in a round band. By direction and band, the masses run from about 2.1 to 17 or more, so one mass stands for them only roughly. The polaron's binding and mass count as no value, since so strongly coupled a carrier may well trap itself and hop, which a large polaron's model doesn't describe. Many carriers would lie further from the edge than the band was followed, so the conductivity mass and the polaron's mass are rough.", "Holes, at the zone-boundary point k = (0.5, 0, 0): the conductivity mass is 4.6, and α uses ⟨√m⟩² = 6.0. Summed over the polar modes, α is 7.51, and with a mean phonon of 66 meV the length √(ħ/2mω) is 3.1 Å. The polaron is bound by 588 meV, and its mass is 260. With the band's anisotropy, the coupling adds to the polaron's mass, to first order, as α = 11.25 would in a round band. By direction and band, the masses run from about 1.5 to 53 or more, so one mass stands for them only roughly. The polaron's binding and mass count as no value, since so strongly coupled a carrier may well trap itself and hop, which a large polaron's model doesn't describe. Many carriers would lie further from the edge than the band was followed, so the conductivity mass and the polaron's mass are rough.", "Each band within 0.12 eV of an edge is calculated out to 0.4 Å⁻¹ from it, and interpolated smoothly between the calculated directions. The conductivity mass is from the carriers' mean squared speed in those bands, by Boltzmann's weights. Their kT is set to two fifths of the phonons' energy, so that a parabolic band's current would be carried at that energy.", "For the coupling and the range of masses, a band is taken as a parabola in each direction, which understates α and the polaron's mass where it flattens further out. Where it doesn't reach the phonons' energy, the parabola is fitted where it comes nearest to that, and is rough. In the coupling, a split-off band counts by its Boltzmann factor at 300 K, or is left out if it's over 0.04 eV away and flat in some direction. A polaron's mass is the conductivity mass times the factor that Feynman's whole solution gives for the ellipsoid that best fits its band."]}, "run_times": {"this_property": ["r²SCAN DFPT Γ-point phonons, permittivity and Born charges with their ground state (22 atoms, 40 k-points, further k-points of its own for the field's response): 49 s on 16 vCPUs (AMD EPYC).", "r²SCAN single point with band energies (22 atoms, 40 k-points, bands at 189 k-points): 14 s on 16 vCPUs (AMD EPYC).", "Together these used 17 vCPU-minutes."]}}